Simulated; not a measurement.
{"formula": "KAg3F4", "space_group": "Pm-3n", "property": "electric field gradients and quadrupole couplings", "method": {"name": "r²SCAN", "program": "dft", "known_error": "In our tests on 74 crystals, 83 quadrupole couplings of various elements lay typically 10% from the measured ones, and within 25% four times in five, though small ones can be far off."}, "notes": ["The gradients are for atoms at rest. Vzz is the tensor's principal value of largest size.", "The remaining notes are on the crystal's structure and ground state.", "r²SCAN puts Cu's and Ag's filled d levels too high, so such a compound's gap is typically 1 to 2 eV too narrow, and can close."], "structure": {"cell": {"a": 6.486}, "sites": [["K", "2a", 0, 0, 0], ["Ag", "6c", 0.25, 0, 0.5], ["F", "8e", 0.25, 0.25, 0.25]], "relaxed_in": "r²SCAN", "starting_structure": "a calculated one from the Alexandria database"}, "values": {"sites": {"K": {"Vzz_1e21_V_per_m2": 0.0}, "Ag": {"Vzz_1e21_V_per_m2": 21.4, "asymmetry": 0.0, "Vzz_axis": "along ⟨100⟩"}, "F": {"Vzz_1e21_V_per_m2": -5.59, "asymmetry": 0.0}}}, "ground_state": {"method": "r²SCAN", "program": "dft", "energy_above_hull_meV_per_atom": 66, "magnetic_order": "none"}, "notes_on_the_results": {"notes": ["Among the atoms of Ag, Vzz lies along 3 different directions.", "By Löwdin's projections, Ag's d orbitals hold 9.91 electrons, and dxy + dx²−y² − (dxz + dyz)/2 − dz² is +0.06, with z along the axis of Vzz. These counts move charge from anions to cations, so they compare only between sites with like neighbours, and to about 0.03 electron. A positive imbalance makes Vzz more positive, but uneven p orbitals, which aren't counted, often outweigh it."]}, "run_times": {"this_property": ["r²SCAN single point with electric field gradients (16 atoms, 128 k-points): 13 s on 4 vCPUs (Intel Xeon).", "r²SCAN single point (16 atoms, 128 k-points): 19 s on 4 vCPUs (Intel Xeon).", "Together these used 2.1 vCPU-minutes."]}}